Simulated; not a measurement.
{"film": "amorphous In–Ga oxide (In:Ga = 1:2)", "defect": "two H in an oxygen vacancy", "series": "Pairs of H in oxygen vacancies in amorphous In–Ga oxide (In:Ga = 1:2), from site to site", "method": "Plane-wave PAW DFT in our DFT code, at the one k-point (¼, ¼, ¼) and at the film's own fixed lattice. r²SCAN found the structures, with the middle of a smooth cutoff at 330 eV in the searches and then at 540 eV. HSE06, DD-PBE0 and HISS are single points at those structures, at 510 eV. DD-PBE0 has 1/ε∞ = 0.284 of exact exchange, by the film's calculated ε∞, and HISS is a double range-separated hybrid. An even number of electrons was relaxed without spin, and then tested for a lower magnetic state in r²SCAN, but in the hybrids only at saddles with a narrow gap. \"HSE06, relaxed\" is no single point, but has each structure converged again in HSE06. At each charge DFT relaxed starting structures about the site, and for a full shell that stayed there a learned potential proposed more. The lowest form at the site was taken, which needn't be the lowest in the cell. Where hops were searched, it then settled, step by step, into any lower minimum that it reaches with its electrons kept, either over less than 0.2 eV or, if that minimum is no hop away, by a way no higher than its lowest hop. Values are for the settled form unless they say otherwise. At charge 0 only forms with both H on metals were searched, and others may lie lower. At +2, which was searched less widely, the pair is H₂, or one H on metal with a hydroxyl near it. A formation energy has the Fermi level at the conduction edge, counts O from ½O₂ and H from ½H₂ at rest, and has Kumagai and Oba's correction for a charge's images. A level (q/q′) is the Fermi level at which those charges tie. Levels are counted from the same method's conduction edge in the perfect cell, with its atoms at rest, so a negative one is in the gap and a positive one in the band. That edge is at Γ, from a 2×2×2 mesh. Electrons that spread over more than a quarter of the atoms are the band's, and give no value. Atoms' shares and charges, lengths and harmonic wavenumbers are r²SCAN's. A free energy adds the ideal gas and three modes for each atom that comes or goes, and no other change in the film's vibrations or edges. To see whether the glass itself had relaxed, each full shell's form was undone, with any missing O put back in the best of up to 25 holes. A form one hop away wasn't, and may include such a gain. It's the end of one of the lowest few hops, and others may end lower. In, Ga and Zn count as bonded to O within 2.65, 2.35 and 2.5 Å, and to H within 2.45, 2.2 and 2.25. A bond to O is broken or made if it passes that by 0.15 Å on both sides. Coordinates are in Å from the O, the vacant site, the H or the middle of two H.", "film's_making": "The film is modelled by 8 cubic, periodic and stoichiometric cells of 180 atoms, with no surface and no hydrogen of their own. A learned potential cooled each from a melt, at 10 K/ps from 1,900 to 700 K, at no pressure. r²SCAN relaxed the cells to zero pressure, though a cube keeps a shear stress of about 1 GPa, and aged them: it put a vacancy (neutral, and +2) or a proton at each O, or a hydride beside each metal atom, relaxed, undid that and relaxed again, and kept any form that was over 0.04 eV lower with no O–O or metal–metal bond. A wider search can still find lower ones. A sputtered or ALD film isn't made so, and its structure may differ.", "known_errors": "At 34 sites r²SCAN's search was repeated with twice the effort and another seed. Of their 60 forms, 49 kept their energy within 0.05 eV. Seven came out lower, by up to 0.4 eV (about 30% of r²SCAN's gap), and four higher, by up to 0.75. Forms in five compositions were relaxed again in cells eight times as large, in r²SCAN at the lower cutoff and with no new search. Some bare vacancies then gave their electrons to the band, and fell by 0.4 to 1.5 eV (30% of r²SCAN's gap or more), so the small cell can hold forms that a film wouldn't. They were all three neutral ones whose filled level lay within 0.3 eV of the conduction edge, three of 13 from there to 0.7, and seven of nine at +1 within 0.6, but none of 13 deeper forms. With electrons kept at the defect, 39 levels moved by 0.05 eV (root mean square; 4% of that gap), and 81 formation energies by 0.06, but 20 others, in which more than five atoms move over 0.5 Å, by 0.18 (15%). At the same structures, 16 r²SCAN levels differed in VASP by 0.04 eV, and 40 formation energies by 0.07 (root mean squares; 3 and 5% of the gap). From each method's conduction edge, 29 levels lay on average 0.57 eV higher in r²SCAN than in the RPA with G₀W₀'s edge, and 0.40 higher in HSE06 (19 and 14% of G₀W₀'s gap). DD-PBE0's and HISS's differed from the RPA's by 2 and 5% of it (root mean squares), though their gaps are 17% wider.", "lab_check": "We found no measured thermodynamic level or formation energy of this defect in an amorphous film, so those and their trends with composition are unchecked. HSE06's gap of amorphous InGaZnO₄ is 21% under measured ones, and DD-PBE0's and HISS's are 8 to 9% over.", "cell": {"atoms": "In24 Ga48 O108", "side_Å": 12.97, "film's_density_g/cm³": 5.82}, "site": "cell 3, site 164 (InGa2), an O that was chosen at random, apart from its cell's others", "that_O_in_the_perfect_film": {"its_metals_(and_how_many_O_each_has)": "Ga at 1.94 Å (5 O), Ga at 1.97 Å (5 O), In at 2.19 Å (6 O)", "Bader_charge_e": -1.31, "electron's_potential_energy_over_the_mean_at_O_eV": 0.69, "atoms_within_3.5_Å_xyz": "O 0.00 0.00 0.00; Ga 1.28 0.43 1.40; Ga -0.41 1.88 -0.41; In 0.98 -1.27 -1.49; O 1.10 2.16 0.78; O 0.30 -0.77 2.57; Ga -1.52 -1.28 1.84; O 2.65 -0.05 -1.22; O -2.33 1.67 -0.78; O -0.79 -2.43 -1.53; O -2.15 0.55 1.99; O 2.77 -0.94 1.28; O 0.16 2.40 -2.12; O 0.16 -0.47 -3.29; O 1.33 -3.07 -0.03; O -2.79 -1.97 0.59"}, "cell's_gap_eV": {"r²SCAN": 1.88, "HSE06": 2.96, "DD-PBE0": 3.99, "HISS": 3.95, "HSE06, relaxed": 3.03}, "calculated_static_permittivity_in_the_correction": 12.8, "charges": [{"charge": "+2", "starting_structures": "31, of which 1 went to another place or bonding", "hydrogen_is": "one H on metal and a hydroxyl", "hydrogen": [{"nearest_O_Å": 2.516, "its_metals": "Ga at 1.75 Å (4 O), In at 1.98 Å (5 O)", "other_H_Å": 2.924, "Bader_charge_e": -0.5}, {"nearest_O_Å": 1.0, "next_O_Å": 1.64, "between_those_O_Å": 2.64, "nearest_O's_metals": "Ga at 1.96 Å (5 O), In at 2.17 Å (6 O), In at 2.64 Å (7 O)", "other_H_Å": 2.924, "Bader_charge_e": 0.62}], "from_the_chosen_site_Å": 1.44, "film's_change": {"furthest_move": "Ga by 0.56 Å", "move_over_0.5_Å": "1 Ga", "bonds_made": "1 Ga–O"}, "atoms_within_3.5_Å_xyz": "H 1.17 0.85 0.21; H -1.17 -0.85 -0.21; O -0.01 -1.23 -1.31; O -1.85 -0.54 0.45; Ga -0.70 -0.18 2.00; In 1.84 -0.13 -1.37; O 0.14 -1.88 1.56; Ga 0.52 -2.61 -0.21; O 1.06 0.37 2.68; O 2.27 -1.90 0.06; O -1.32 1.68 2.08; Ga 2.06 1.59 1.52; O 0.89 0.78 -3.03; In -0.71 -0.75 -3.20; In 2.15 -1.48 2.14; O -1.52 2.97 -0.66", "H's_wavenumbers_cm⁻¹": [3010, 1420, 1288, 934, 911, 783], "formation_energy_eV": {"r²SCAN": 2.45, "HSE06": 2.66, "DD-PBE0": 3.53, "HISS": 3.61, "HSE06, relaxed": 2.72}, "of_which_the_images'_correction_in_r²SCAN_eV": 0.42, "to_add_for_a_free_energy_eV": {"for its O, against 0.2 bar of O₂": {"100 °C": -0.39}, "for its H, against 0.05 bar of H₂": {"100 °C": 0.75}, "note": "Those two gases can't be in equilibrium together. In H₂, water sets a far lower potential for O, which wasn't calculated."}}, {"charge": "+1", "starting_structures": "2, of which 2 gave electrons to the conduction band", "no_form": "r²SCAN found none here, and the hybrids weren't tried."}, {"charge": "0", "starting_structures": "39, of which 1 went to another place or bonding", "hydrogen_is": "two H on metals", "hydrogen": [{"nearest_O_Å": 2.382, "its_metals": "Ga at 1.68 Å (4 O), In at 1.92 Å (5 O)", "other_H_Å": 2.037, "Bader_charge_e": -0.49}, {"nearest_O_Å": 2.422, "its_metals": "Ga at 1.57 Å (4 O)", "other_H_Å": 2.037, "Bader_charge_e": -0.43}], "from_the_chosen_site_Å": 0.21, "film's_change": {"furthest_move": "O by 0.48 Å"}, "atoms_within_3.5_Å_xyz": "H 0.73 -0.56 0.44; H -0.73 0.56 -0.44; In 1.15 -1.26 -1.30; Ga 1.41 0.44 1.60; Ga -0.52 2.11 -0.32; O 1.03 2.08 0.90; O -0.72 -2.24 -1.26; Ga -1.51 -1.24 2.11; O 0.34 -0.69 2.78; O 2.73 0.05 -1.02; O -2.12 0.61 2.13; O 0.27 -0.36 -3.05; O 0.12 2.66 -2.03; O -2.55 2.15 -0.57; O 2.94 -0.96 1.51; O 1.39 -3.15 0.16; Ga -0.49 -3.41 0.08; O -2.75 -1.91 0.82", "H's_wavenumbers_cm⁻¹": [1893, 1638, 990, 949, 761, 567], "formation_energy_eV": {"r²SCAN": 4.24, "HSE06": 4.03, "DD-PBE0": 4.01, "HISS": 4.09, "HSE06, relaxed": 4.04}, "a_lower_form_one_hop_away": {"hop": "H moves among the metals", "barrier_in_r²SCAN_eV": 0.77, "formation_energy_eV": {"r²SCAN": 3.59, "HSE06": 3.43, "DD-PBE0": 3.42, "HISS": 3.58, "HSE06, relaxed": 3.44}}, "to_add_for_a_free_energy_eV": {"for its O, against 0.2 bar of O₂": {"100 °C": -0.39}, "for its H, against 0.05 bar of H₂": {"100 °C": 0.65, "250 °C": 0.9}, "note": "Those two gases can't be in equilibrium together. In H₂, water sets a far lower potential for O, which wasn't calculated."}}], "level_(+2/0)_from_the_conduction_edge_eV": {"r²SCAN": 0.9, "HSE06": 0.69, "DD-PBE0": 0.24, "HISS": 0.24, "HSE06, relaxed": 0.66}, "that_level_with_the_lower_forms_one_hop_away_eV": {"r²SCAN": 0.57, "HSE06": 0.39, "DD-PBE0": -0.05, "HISS": -0.02, "HSE06, relaxed": 0.36}, "stable_charge_at_the_conduction_edge,_before_any_hop": {"r²SCAN": "+2", "HSE06": "+2", "DD-PBE0": "+2", "HISS": "+2", "HSE06, relaxed": "+2"}, "those_methods_agree_on_it": true, "formation_energy_of_this_site's_vacancy_with_no_H,_before_any_settling_elsewhere,_by_charge_eV": {"+2": {"r²SCAN": 2.43, "HSE06": 2.55, "DD-PBE0": 3.43, "HISS": 3.47, "HSE06, relaxed": 2.62}, "0": {"r²SCAN": 4.02, "HSE06": 3.74, "DD-PBE0": 3.78, "HISS": 4.0, "HSE06, relaxed": 3.74}}, "energy_of_filling_it_from_H₂,_for_each_H,_with_electrons_at_the_conduction_edge_eV": {"from charge 0 to 0": {"r²SCAN": 0.11, "HSE06": 0.15, "DD-PBE0": 0.12, "HISS": 0.04, "HSE06, relaxed": 0.15}, "from charge +2 to 0": {"r²SCAN": 0.9, "HSE06": 0.74, "DD-PBE0": 0.29, "HISS": 0.31, "HSE06, relaxed": 0.71}}, "notes": ["In DD-PBE0 and HISS, the other charge is the stable one after that hop."], "note_on_the_runs": "A run of rough relaxations has up to four, with the time of all and the steps of the longest.", "run_times": ["rough r²SCAN relaxations of a search, in our DFT code, 23 runs (180 to 181 atoms): 57 to 510 s each on 8 vCPUs (AMD EPYC, Intel Xeon).", "relaxations with a learned potential, and not DFT, 2 runs (181 atoms): 8 s each on one shared H100.", "r²SCAN relaxation and single point, in our DFT code, 3 runs (180 to 181 atoms): 149 to 174 s each on 8 vCPUs (AMD EPYC).", "single points in HSE06, DD-PBE0, HISS, with the search for lower states, in our DFT code, 3 runs (180 to 181 atoms): 37 to 46 s each on one H200.", "HSE06 relaxation and single point, in our DFT code, 3 runs (180 to 181 atoms): 19 to 25 s each on one H200.", "r²SCAN force constants by finite differences, in our DFT code, 3 runs (180 to 181 atoms): 252 to 483 s each on 8 vCPUs (AMD EPYC).", "the molecule O₂ in each method, in our DFT code (2 atoms): 44 s on one H200.", "the molecule H₂ in each method, in our DFT code (2 atoms): 43 s on one H200.", "single points in r²SCAN, HSE06, DD-PBE0, HISS, with the search for lower states, in our DFT code (180 atoms): 122 s on one H200.", "single points in HSE06, with the search for lower states, in our DFT code (180 atoms): 35 s on one H200."]}